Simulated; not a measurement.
{"formula": "Y2Cu2O5", "space_group": "Pna2_1", "property": "phonon spectrum", "method": {"name": "harmonic phonons by finite displacements in r²SCAN", "program": "The DFT code for the forces and phonopy 4.13 for the interpolation, with our own scripts for the force constants and sums", "known_error": "In our tests of r²SCAN on magnetic insulators, mostly with a U, the highest optical frequency at Γ, without any longitudinal shift, was typically 1% from the measured one and at worst 35% (17 crystals), and the entropy, which lacks the spins' part, up to 22% too low (4)."}, "notes": ["The force constants are from frozen waves at 8 distinct wavevectors, on a superlattice that is at least 7 Å across.", "The LO–TO splitting is from Born charges and ε∞ found by perturbation theory with PBEsol+U, on the crystal as relaxed in PBEsol+U, with a U of 7 eV on Cu, so the longitudinal modes and the highest frequency are less sure than the rest.", "On a superlattice under 10 Å across the displacements may be off by 5% or more, since it has few of the long waves on which they rest.", "The sums over the modes are given whether or not the crystal survives to each temperature, and leave out anharmonicity, thermal expansion and the spins' part.", "An instability between the calculated wavevectors could be missed, as could a weak one to a uniform strain.", "The Debye temperature is that of a Debye spectrum with the same mean frequency, and can lie far from the usual one, which rests on the sound waves.", "The dispersion's lines are in the reciprocal axes of the conventional cell, and run from Γ up to the wave that doubles the primitive cell. A point with * is interpolated, which is least sure for the lowest branches, and can make a real mode imaginary. At ζ = 0 the longitudinal modes have their shift for that direction. On a superlattice under 10 Å across, a low mode with * can be off by half or more, as one was in our test of HfVGe. Only the lowest and the highest modes are listed, and … stands for the rest.", "Wavevectors q are in the reciprocal axes of the conventional cell.", "The remaining notes are on the crystal's structure and ground state.", "r²SCAN can choose the wrong magnetic order, or give one to a crystal that really has none."], "caution": "The crystal's structure or ground state is in some doubt; see the notes after the results.", "structure": {"cell": {"a": 10.804, "b": 3.506, "c": 12.451}, "sites": [["Y", "4a", 0.0429, 0.2203, 0], ["Y", "4a", 0.2074, 0.2194, 0.3281], ["Cu", "4a", 0.0116, 0.34, 0.7161], ["Cu", "4a", 0.2378, 0.1556, 0.6125], ["O", "4a", 0.075, 0.7264, 0.3545], ["O", "4a", 0.0725, 0.2775, 0.5666], ["O", "4a", 0.1248, 0.3467, 0.1641], ["O", "4a", 0.1754, 0.7234, 0.9743], ["O", "4a", 0.1768, 0.2164, 0.7625]], "relaxed_in": "r²SCAN", "starting_structure": "a measured one from the Crystallography Open Database"}, "values": {"has_imaginary_modes": false, "highest_frequency_cm-1": 632, "optical_frequencies_at_gamma_cm-1": [69, 72, 77, 77, 78, 87, 91, 94, 97, 102, 105, 109, 113, 124, 126, 127, 130, 132, 134, 134, 135, 137, 149, 153, 156, 168, 172, 172, 190, 195, 196, 196, 205, 206, 207, 219, 221, 233, 234, 237, 251, 256, 266, 266, 268, 291, 295, 296, 297, 300, 301, 313, 314, 320, 320, 321, 326, 326, 327, 338, 340, 343, 344, 345, 349, 349, 354, 355, 368, 371, 374, 390, 393, 405, 411, 415, 422, 423, 435, 436, 441, 445, 475, 478, 489, 489, 503, 503, 505, 513, 518, 518, 532, 547, 548, 548, 587, 590, 610, 610, 618, 619, 621, 627, 628], "frequencies_at_zone_boundary_cm-1": {"q = (1/2, 0, 0)": [39, 39, 54, 54, 71, 71, 79, 79, 83, 83, 95, 95, 102, 102, 110, 110, 127, 127, 128, 128, 134, 134, 136, 136, 148, 148, 153, 153, 168, 168, 177, 177, 191, 191, 195, 195, 207, 207, 224, 224, 242, 242, 244, 244, 261, 261, 268, 268, 291, 291, 293, 293, 304, 304, 305, 305, 322, 322, 326, 326, 336, 336, 341, 341, 343, 343, 347, 347, 352, 352, 362, 362, 384, 384, 389, 389, 409, 409, 418, 418, 423, 423, 456, 456, 466, 466, 483, 483, 497, 497, 510, 510, 528, 528, 543, 543, 553, 553, 559, 559, 612, 612, 613, 613, 625, 625, 632, 632], "q = (0, 0, 1/2)": [39, 39, 47, 47, 75, 75, 84, 84, 86, 86, 95, 95, 97, 97, 110, 110, 126, 126, 127, 127, 129, 129, 144, 144, 144, 144, 152, 152, 163, 163, 171, 171, 196, 196, 213, 213, 217, 217, 225, 225, 228, 228, 247, 247, 261, 261, 267, 267, 293, 293, 298, 298, 300, 300, 314, 314, 320, 320, 322, 322, 330, 330, 333, 333, 345, 345, 346, 346, 350, 350, 358, 358, 373, 373, 402, 402, 418, 418, 422, 422, 429, 429, 436, 436, 476, 476, 482, 482, 509, 509, 513, 513, 516, 516, 533, 533, 547, 547, 588, 588, 610, 610, 617, 617, 620, 620, 626, 626], "q = (1/2, 0, 1/2)": [52, 52, 52, 52, 63, 63, 63, 63, 97, 97, 97, 97, 112, 112, 112, 112, 128, 128, 128, 128, 136, 136, 136, 136, 146, 146, 146, 146, 165, 165, 165, 165, 190, 190, 190, 190, 230, 230, 230, 230, 237, 237, 237, 237, 266, 266, 266, 266, 293, 293, 293, 293, 304, 304, 304, 304, 324, 324, 324, 324, 334, 334, 334, 334, 346, 346, 346, 346, 354, 354, 354, 354, 389, 389, 389, 389, 416, 416, 416, 416, 438, 438, 438, 438, 476, 476, 476, 476, 505, 505, 505, 505, 533, 533, 533, 533, 558, 558, 558, 558, 612, 612, 612, 612, 629, 629, 629, 629], "q = (0, 1/2, 1/2)": [76, 76, 88, 88, 102, 102, 105, 105, 115, 115, 119, 119, 125, 125, 132, 132, 135, 135, 146, 146, 152, 152, 159, 159, 163, 163, 166, 166, 188, 188, 192, 192, 204, 204, 212, 212, 218, 218, 241, 241, 258, 258, 268, 268, 276, 276, 280, 280, 292, 292, 310, 310, 317, 317, 319, 319, 329, 329, 335, 335, 344, 344, 372, 372, 378, 378, 384, 384, 398, 398, 405, 405, 408, 408, 423, 423, 426, 426, 428, 428, 435, 435, 447, 447, 457, 457, 481, 481, 493, 493, 498, 498, 506, 506, 514, 514, 528, 528, 540, 540, 557, 557, 563, 563, 577, 577, 591, 591], "q = (0, 1/2, 0)": [78, 78, 86, 86, 97, 97, 107, 107, 118, 118, 124, 124, 126, 126, 130, 130, 134, 134, 145, 145, 151, 151, 156, 156, 167, 167, 174, 174, 177, 177, 194, 194, 199, 199, 214, 214, 222, 222, 242, 242, 256, 256, 268, 268, 275, 275, 283, 283, 292, 292, 311, 311, 319, 319, 324, 324, 325, 325, 335, 335, 343, 343, 361, 361, 378, 378, 381, 381, 398, 398, 406, 406, 417, 417, 421, 421, 426, 426, 435, 435, 437, 437, 452, 452, 464, 464, 471, 471, 483, 483, 492, 492, 512, 512, 521, 521, 526, 526, 538, 538, 557, 557, 561, 561, 577, 577, 592, 592], "q = (1/2, 1/2, 1/2)": [79, 79, 85, 85, 101, 101, 105, 105, 113, 113, 115, 115, 129, 129, 133, 133, 139, 139, 142, 142, 154, 154, 161, 161, 162, 162, 166, 166, 187, 187, 190, 190, 204, 204, 218, 218, 225, 225, 226, 226, 262, 262, 267, 267, 277, 277, 279, 279, 296, 296, 297, 297, 316, 316, 325, 325, 329, 329, 332, 332, 360, 360, 364, 364, 376, 376, 383, 383, 400, 400, 404, 404, 412, 412, 414, 414, 425, 425, 429, 429, 439, 439, 446, 446, 466, 466, 468, 468, 494, 494, 496, 496, 509, 509, 513, 513, 535, 535, 544, 544, 551, 551, 557, 557, 580, 580, 592, 592], "q = (1/2, 1/2, 0)": [79, 79, 82, 82, 104, 104, 105, 105, 117, 117, 118, 118, 125, 125, 133, 133, 138, 138, 143, 143, 152, 152, 156, 156, 171, 171, 172, 172, 176, 176, 188, 188, 207, 207, 214, 214, 224, 224, 231, 231, 263, 263, 264, 264, 275, 275, 284, 284, 295, 295, 302, 302, 319, 319, 320, 320, 333, 333, 333, 333, 357, 357, 357, 357, 371, 371, 382, 382, 401, 401, 405, 405, 416, 416, 419, 419, 426, 426, 429, 429, 446, 446, 447, 447, 460, 460, 479, 479, 482, 482, 489, 489, 512, 512, 519, 519, 535, 535, 540, 540, 551, 551, 555, 555, 581, 581, 592, 592]}, "dispersion_cm-1": {"(ζ, 0, 0)": {"ζ = 0": [0, 0, 0, 69, 72, 77, 77, 78, 87, 91, 94, 97, 102, 105, 109, 113, 126, "…", 619, 621, 625, 627, 628], "ζ = 1/4*": [20, 27, 46, 64, 69, 75, 77, 79, 81, 82, 87, 94, 105, 109, 109, "…", 620, 624, 626, 627, 631], "ζ = 1/2": [39, 39, 54, 54, 71, 71, 79, 79, 83, 83, 95, 95, 102, 102, 110, 110, 127, 127, 128, 128, 134, 134, 136, 136, 148, 148, 153, 153, 168, 168, "…", 559, 559, 612, 612, 613, 613, 625, 625, 631, 631]}, "(0, ζ, 0)": {"ζ = 0": [0, 0, 0, 69, 72, 77, 77, 78, 87, 91, 94, 97, 103, 105, 109, 113, 124, "…", 619, 621, 622, 627, 629], "ζ = 1/4*": [62, 68, 86, 92, 93, 94, 97, 98, 100, 106, 108, 116, 117, 122, 124, "…", 591, 594, 601, 605, 608], "ζ = 1/2": [78, 78, 86, 86, 97, 97, 107, 107, 118, 118, 124, 124, 125, 125, 130, 130, 134, 134, 145, 145, 151, 151, 156, 156, 167, 167, 174, 174, 177, 177, "…", 538, 538, 557, 557, 561, 561, 577, 577, 592, 592]}, "(0, 0, ζ)": {"ζ = 0": [0, 0, 0, 69, 75, 77, 77, 79, 87, 91, 94, 97, 102, 105, 109, 113, 124, "…", 618, 619, 621, 627, 628], "ζ = 1/4*": [20, 24, 42, 57, 67, 77, 77, 83, 87, 94, 94, 96, 100, 109, 112, "…", 619, 620, 620, 627, 628], "ζ = 1/2": [39, 39, 47, 47, 75, 75, 84, 84, 86, 86, 95, 95, 97, 97, 110, 110, 126, 126, 127, 127, 129, 129, 144, 144, 144, 144, 152, 152, 163, 163, "…", 588, 588, 610, 610, 617, 617, 620, 620, 626, 626]}}, "density_of_states": {"bin_width_cm-1": 40, "percent_of_modes": [0, 3, 10, 10, 8, 8, 6, 8, 8, 7, 9, 5, 6, 6, 4, 3]}, "mean_frequency_cm-1": 314, "mean_frequency_by_element_cm-1": {"Y": 185, "Cu": 205, "O": 410}, "debye_temperature_of_the_mean_frequency_K": 602, "widest_gap_cm-1": 0, "zero_point_energy_meV_per_atom": 58.4, "vibrational_free_energy_meV_per_atom": {"50 K": 58, "100 K": 57, "200 K": 47, "298 K": 29, "600 K": -64, "1000 K": -244}, "vibrational_entropy_J_per_K_mol_atoms": {"50 K": 1.3, "100 K": 5.2, "200 K": 13.8, "298 K": 21.2, "600 K": 36.7, "1000 K": 49.0}, "isochoric_heat_capacity_J_per_K_mol_atoms": {"50 K": 3.1, "100 K": 8.6, "200 K": 16.4, "298 K": 20.2, "600 K": 23.6, "1000 K": 24.4}, "isochoric_specific_heat_at_298_K_J_per_g_K": 0.471, "mean_on_site_force_constant_N_per_m": {"Y": 220, "Cu": 207, "O": 173}, "rms_displacement_along_one_axis_at_298_K_Å": {"Y": 0.072, "Cu": 0.08, "O": 0.081}, "rms_displacement_along_one_axis_at_0_K_Å": {"Y": 0.036, "Cu": 0.041, "O": 0.055}, "rms_displacement_by_axis_at_298_K_Å": {"Y": {"a": 0.074, "b": 0.066, "c": 0.075}, "Cu": {"a": 0.07, "b": 0.095, "c": 0.072}, "O": {"a": 0.077, "b": 0.088, "c": 0.078}}}, "measured": ["Measured: heat capacity 184.3 J/(mol K) (powder, 298.15 K, adiabatic calorimetry).", "Measured: standard entropy 21.83 J/(K·mol of atoms) (powder, 298.15 K, adiabatic calorimetry).", "Measured: standard entropy 196.5 J/(mol K) (powder, 298.15 K, adiabatic calorimetry)."], "ground_state": {"method": "r²SCAN", "program": "dft", "energy_above_hull_meV_per_atom": 31, "magnetic_order": "antiferromagnetic"}, "notes_on_the_results": {"notes": ["The optical frequencies at Γ are without the shift of the longitudinal modes, which takes none above the highest.", "The zone's boundary is listed only where a wave doubles the cell. The softest mode there has 49% of its kinetic energy on Y, 30% on Cu and 21% on O, and moves the atoms mostly along b.", "The spectrum has no gap wider than 6 cm⁻¹.", "The forces are those of its calculated antiferromagnetic order at 0 K.", "The remaining notes are on the crystal's structure and ground state.", "Without a U, the gap in r²SCAN of a compound with moments on an open d shell can be several times too narrow."]}, "run_times": {"this_property": ["r²SCAN single point, 247 runs (spin-polarised): from 43 s (36 atoms, 48 k-points) to 5.5 min (72 atoms, 24 k-points) on 16 vCPUs (AMD EPYC), summing to 8.4 h.", "PBEsol+U single point, 2 runs (36 atoms, 24 k-points, spin-polarised): 64 to 74 s each on 4 vCPUs (AMD EPYC).", "PBEsol+U single point (36 atoms, 108 k-points, spin-polarised): 65 s on 16 vCPUs (AMD EPYC).", "PBEsol+U search for the lowest filling of the orbitals (36 atoms, 6 k-points, spin-polarised, light settings): 65 s on 4 vCPUs (AMD EPYC).", "PBEsol+U relaxation (36 atoms, 24 k-points, spin-polarised, 5 steps): 49 s on 16 vCPUs (AMD EPYC).", "PBEsol+U single point with band energies, 3 runs (36 atoms, 108 k-points, spin-polarised): from 80 s (bands at 20 k-points) to 1.9 min (bands at 62 k-points) on 16 vCPUs (AMD EPYC), summing to 4.8 min.", "PBEsol+U DFPT permittivity and Born charges with their ground state (36 atoms, 40 k-points, 160-point k-mesh for the field's response in a reduced basis, spin-polarised): 15 min on 32 vCPUs (AMD EPYC).", "phonopy, phonon spectrum and thermal properties from given force constants (36 atoms): 9 s on 4 vCPUs (AMD EPYC).", "phonopy, phonon density of states from given force constants (36 atoms): 4 s on 4 vCPUs (AMD EPYC).", "phonopy, phonon dispersion from given force constants (36 atoms): 3 s on 4 vCPUs (AMD EPYC).", "Together these used 145 vCPU-hours."]}}